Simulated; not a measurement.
{"formula": "PbBi6PtI12", "space_group": "R-3", "property": "spin–orbit splittings at the band edges", "method": {"name": "r²SCAN with spin–orbit coupling", "program": "dft", "known_error": "In our tests on 11 semiconductors with no atom heavier than tellurium, r²SCAN's split-off energies were typically 5% under the measured ones (in Carrier and Wei, arXiv:cond-mat/0403409), while its gaps are usually too narrow, and its spin splittings have had only one test against measurement (Sakano et al., arXiv:1205.3005)."}, "notes": ["The bands, and so the gap, were made self-consistent with spin–orbit coupling, with no atom moved.", "The crystal has an inversion, which with time reversal keeps every level twofold, so no band's spins are split.", "Coordinates of k are in the reciprocal axes of the conventional cell.", "The remaining notes are on the crystal's structure and ground state.", "The ground state's band edges weren't searched for again with spin–orbit coupling, so its gap with that may be too wide. The ground state's two gaps alone don't show whether spin–orbit coupling has inverted the bands.", "Without spin–orbit coupling, the gap in r²SCAN+rVV10 of a compound of Pb, Bi or Po can be far wider than the real one, as it is in PbTe and Bi₂Te₃.", "With spin–orbit coupling a gap in r²SCAN+rVV10 is usually too narrow, unless the bands are inverted, so it needn't be nearer the real one than the gap without."], "caution": "Some of these results are doubtful; see the notes after them.", "values": {"r²SCAN_gap_without_the_coupling_eV": 1.42, "r²SCAN_gap_with_the_coupling_eV": 0.73, "valence_top_at": "zone-boundary point k = (0, 1, 0.5)", "conduction_bottom_at": "near k = (0, 0.99, 0.1)", "valence_spin_splitting_meV": 0, "valence_spin_splitting_coefficient_α_eV_Å": 0, "conduction_spin_splitting_meV": 0, "conduction_spin_splitting_coefficient_α_eV_Å": 0}, "structure": {"cell": {"a": 15.948, "c": 11.006}, "sites": [["Pb", "3a", 0, 0, 0], ["Bi", "18f", 0.0544, 0.1603, 0.3595], ["Pt", "3b", 0, 0, 0.5], ["I", "18f", 0.0318, 0.6028, 0.1725], ["I", "18f", 0.0616, 0.1866, 0.8299]], "relaxed_in": "r²SCAN+rVV10", "starting_structure": "a calculated one from the Open Quantum Materials Database"}, "ground_state": {"method": "r²SCAN+rVV10", "program": "dft", "energy_above_hull_meV_per_atom": 0, "magnetic_order": "none"}, "notes_on_the_results": {"notes": ["In so narrow a gap the coupling may have inverted the bands, which this calculation doesn't check.", "Without the coupling, the conduction edge at the zone-boundary point k = (0.5, 0.5, 0) has three levels within 363 meV. With it, the second pair of levels there lies 574 meV higher than the first, and the third 775 meV higher. The closest fit to one threefold level has a split-off energy of 626 meV. That doesn't count as a value, since levels so far apart may be unrelated, and fit by chance.", "Without the coupling, the valence edge isn't a threefold level that lies clear of the other bands, so it gets no split-off energy."]}, "run_times": {"this_property": ["r²SCAN single point (20 atoms, 3×3×3 k-mesh): 23 s on 4 vCPUs (AMD EPYC).", "r²SCAN single point (20 atoms, 4×4×4 k-mesh): 14 s on 16 vCPUs (AMD EPYC).", "r²SCAN single point with band energies, 4 runs (20 atoms, 3×3×3 k-mesh): from 12 s (bands at 19 k-points) to 19 s (bands at 26 k-points) on 16 vCPUs (AMD EPYC), summing to 64 s.", "r²SCAN+SOC single point with band energies (20 atoms, 3×3×3 k-mesh, with a search for the band edges over many further k-points): 45 s on 16 vCPUs (AMD EPYC).", "Together these used 34 vCPU-minutes."]}}